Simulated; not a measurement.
{"property": "binding energies and charge levels of a defect pair", "host": "zinc-blende GaAs", "formula": "GaAs", "space_group": "F-43m", "defect": "Se on a site of As next to Se on a site of As", "symbol": "Se_As–Se_As", "method": "The defects' values and the gaps are calculated by DFT, and not measured. The main ones are the hybrid HSE06's, with r²SCAN's beside them where those were obtained. The program is the DFT code, a plane-wave PAW code, at 420 eV, with one mean-value k-point in each supercell. In every functional the cell is held at r²SCAN's lattice, and the host's sites and the distances between them are r²SCAN's. At each charge r²SCAN relaxed many starts in the small cell (sites, bonds made or broken, spins and random moves), and the best of those in the main cell. HSE06 then relaxed the best few at the charges that might be stable, with further starts where a carrier might settle on one atom. In the main cell the lowest states' energies add r²SCAN's change from that k-point to a 2×2×2 mesh. Charged cells have Kumagai and Oba's correction (Phys. Rev. B 89, 195205), by our own code, with the static permittivity. Band edges are the perfect crystal's in the same functional, a hybrid's from a coarse mesh plus r²SCAN's change to a fine one, and they aren't shifted to the measured gap. As a check of the size, r²SCAN's lowest structures were relaxed again in the large cell. There is no spin–orbit coupling, dispersion term or vibrational energy. Each run's spin is collinear and fixed. Open shells with no net spin were tried only on dangling bonds in a covalent crystal, or where some moments had turned over by themselves. Holes on separate anions were mostly tried only with parallel spins, so their net spin is undecided.", "known_error": "Against 60 measured levels of pairs, most of them in Si and none a deep one in an oxide, this method's HSE06 missed by 0.09 eV on average and by at most 0.42, so close levels or spins may be in the wrong order, and 14 of the 60 came out metastable or at or beyond a band's edge. Against 18 measured binding energies HSE06 missed by 0.21 eV on average and by at most 0.74, nearly always binding too strongly. Other functionals' values weren't checked against measurements. Levels in wide-gap oxides and nitrides are probably less sure, since they move with the share of exact exchange. The large cell moved about 95% of r²SCAN's levels and bindings by 0.09 eV or less, though it tends to move a layered host's further. Searching 61 defects again, with three times the random moves, found a lower state in HSE06 for 5 of them, by 0.2 to 0.5 eV, and at 7 of 183 stable charges.", "definitions": "The two parts are nearest neighbours of their kinds of site, and an interstitial lies beside its partner or on an atom beside it. A binding energy is the separate parts' energy less the pair's, so it's positive where they attract. At a fixed charge the parts share it in the cheapest way that their counted states allow, which may leave a hole (h⁺) or an electron (e⁻) to the crystal. At a given Fermi level each has its own stable charge, and electrons come and go at that level. A neutral defect is the lowest of its neutral state and its charged ones with their carriers given to the crystal, at the band's edge or self-trapped. Each charge has the lowest sites, shape and spin that were found for it, so a level may join states on unlike sites. Levels are thermodynamic. Stable charges, structures and unlabelled values are HSE06's. A level at or just beyond an edge is of a localised state, and may lie inside the real gap, above all where HSE06's is too narrow. Another functional's values are for the same charges, from its own valence band, and may lie outside its own gap. They're left out where no such state was obtained in it, or its lowest isn't counted. A state isn't counted if a carrier has over 30% of its weight spread on the far half of the atoms, so shallow, hydrogen-like levels are missing, and such a donor or acceptor shows as charged across the gap. Nor is one in which the host breaks down at an extreme charge, by joining its anions with more holes than the parts bring or by further atoms leaving their sites, though most that have a milder charge's shape do count, as do most pairs with v_O at +2. Such states weren't searched in full. A state's energy is its cell's less the perfect cell's, with its electrons exchanged at the valence band's top and no reservoir for its atoms. Its nearest atoms are in Å from its middle. An atom's moment is the spin in its share of the cell, which can be a neighbour's dangling bond's. A small v is a vacancy.", "notes_with_values_in_HSE06_unless_they_name_another_method": ["Some of these results are doubtful; see the notes after them."], "band_gap_eV": {"HSE06": 1.35, "r2SCAN": 0.96}, "binding_energies": {"at_fixed_charge": [{"reaction": "Se_As(+1) + Se_As(+1) → Se_As–Se_As(+2)", "binding_eV": {"HSE06": -0.28, "r2SCAN": -0.27, "r2SCAN_in_the_large_cell": -0.27}}], "by_fermi_level_in_HSE06": [{"fermi_level": "the valence band's top", "reaction": "Se_As(+1) + Se_As(+1) → Se_As–Se_As(+2)", "binding_eV": {"HSE06": -0.28}}, {"fermi_level": "mid-gap", "reaction": "Se_As(+1) + Se_As(+1) → Se_As–Se_As(+2)", "binding_eV": {"HSE06": -0.28}}, {"fermi_level": "the conduction band's bottom", "reaction": "Se_As(+1) + Se_As(+1) → Se_As–Se_As(+2)", "binding_eV": {"HSE06": -0.28}}], "between_neutral_defects_in_HSE06": {"binding_eV": {"HSE06": -0.28}, "with_their_carriers_in_the_crystal": ["Se_As–Se_As(+2)", "Se_As(+1)"]}, "further_apart_in_r2SCAN": {"charge": 2, "about": "Some pairings beyond nearest neighbours, on the nearest pair's kinds of site, each relaxed once at its spin, with no search. A negative energy means that it's bound more strongly.", "pairings": [{"sites_apart_Å": 5.67, "energy_above_the_nearest_pair_eV": {"r2SCAN": -0.08}}]}}, "stable_charges_in_HSE06": [2], "charge_transition_levels": [], "levels_at_or_just_beyond_an_edge_in_HSE06": [{"transition": "(+2/0)", "above_valence_band_eV": {"HSE06": 1.35, "r2SCAN": 1.12, "r2SCAN_in_the_large_cell": 1.12}, "below_conduction_band_in_HSE06_eV": 0.0}], "parts_alone": {"Se_As": {"stable_charges_in_HSE06": [1], "charge_transition_levels": []}}, "states": [{"method": "HSE06, with r²SCAN's change to the finer mesh in its energy", "charge": 2, "stable_for_fermi_levels_eV": [0.0, 1.35], "net_spin_μB": 0, "structure": "One Se lies on a 4-fold site of As, with 4 Ga at 2.52 to 2.59 Å. One Se lies on a 4-fold site of As, with 4 Ga at 2.52 to 2.58 Å. Those two atoms are 4.00 Å apart.", "energy_eV": {"HSE06": -1227.906}, "of_which_Kumagai_Oba_correction_eV": 0.351, "nearest_atoms": ["Se -1.41 1.41 0.00", "Se 1.41 -1.41 0.00", "Ga 0.00 0.00 1.54", "Ga 0.06 2.91 -1.47", "Ga -2.91 -0.06 -1.47", "Ga -0.07 -2.91 -1.47", "Ga 2.91 0.07 -1.47", "Ga 2.90 -2.90 1.50", "Ga -2.91 2.91 1.49"]}, {"method": "HSE06, with r²SCAN's change to the finer mesh in its energy", "charge": 1, "stable_for_fermi_levels_eV": null, "net_spin_μB": 1, "structure": "One Se lies on a 4-fold site of As, with 3 Ga at 2.49 to 2.50 Å. One Se lies on a 4-fold site of As, with 4 Ga at 2.52 to 2.56 Å. Those two atoms are 4.03 Å apart. Its largest moments, in μB, are 0.34 on Ga.", "energy_eV": {"HSE06": -1226.176}, "of_which_Kumagai_Oba_correction_eV": 0.087}, {"method": "HSE06, with r²SCAN's change to the finer mesh in its energy", "charge": 0, "stable_for_fermi_levels_eV": null, "net_spin_μB": 0, "structure": "One Ga lies between the sites, with 1 Se at 2.42 Å, 1 Ga at 2.50 Å and 2 As at 2.50 Å. One Se lies on a 4-fold site of As, with 3 Ga at 2.45 to 2.48 Å. One Se lies between the sites, with 3 Ga at 2.42 to 2.44 Å. A 4-fold site of Ga is empty, 1.31 Å from the Ga, 2.49 Å from the Se and 2.37 Å from the Se. A 4-fold site of As is empty, 1.91 Å from the Ga, 4.06 Å from the Se and 1.09 Å from the Se. The two empty sites are 2.45 Å apart.", "energy_eV": {"HSE06": -1225.207}, "of_which_Kumagai_Oba_correction_eV": 0}], "search": {"charges_tried": [-2, -1, 0, 1, 2, 3, 4], "r2SCAN_relaxations_in_the_small_cell": 350, "r2SCAN_relaxations_in_the_main_cell": 29, "HSE06_relaxations": 4}, "host_crystal": {"lattice": "relaxed in r²SCAN", "primitive_cell_Å": ["2.8335 -2.8335 0.0000", "-2.8335 0.0000 -2.8333", "2.8335 2.8335 0.0000"], "atoms_Å": ["Ga 0.0000 0.0000 0.0000", "As 1.4167 -1.4167 -1.4167"], "static_permittivity_in_r2SCAN_xx_yy_zz": [13.6, 13.6, 13.6], "supercells": {"small": {"atoms": 64, "nearest_image_Å": 11.3}, "main": {"atoms": 216, "nearest_image_Å": 17.0, "matrix": [[3, 6, 3], [3, 0, 3], [3, 0, -3]], "k_point": [0.23, -0.23, -0.25]}, "large": {"atoms": 440, "nearest_image_Å": 23.7}}}, "notes_on_the_results": {"notes_with_values_in_HSE06_unless_they_name_another_method": ["Se_As–Se_As(0) has more of the host's atoms off their sites than at +2, so its further carriers may be held by the rearranged host as much as by the defect."]}, "run_times": ["search of many r²SCAN relaxations, four at a time, in the small cell, 9 runs (64 atoms): 1,330 to 2,543 s each on 16 vCPUs (AMD EPYC).", "r²SCAN relaxation, in the main cell: 72 s on 32 vCPUs (AMD EPYC).", "r²SCAN relaxation, in the main cell, 30 runs: 6 to 19 s each on one H100.", "HSE06 band edges, in the primitive cell (2 atoms): 15 s on 32 vCPUs (AMD EPYC).", "r²SCAN band edges, in the primitive cell, 2 runs (2 atoms): 6 to 25 s each on 32 vCPUs (AMD EPYC).", "HSE06 relaxation, in the main cell, 5 runs: 16 to 44 s each on one H100.", "r²SCAN single point, in the main cell on 2×2×2 k-points: 273 s on 32 vCPUs (AMD EPYC).", "r²SCAN single point, in the main cell on 2×2×2 k-points, 12 runs: 11 to 21 s each on one H100.", "r²SCAN single point, in the main cell, 4 runs: 5 to 9 s each on one H100.", "r²SCAN relaxation, in the large cell, 3 runs: 14 to 24 s each on one H100."]}